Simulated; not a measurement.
{"material": "amorphous SiO₂/largely crystalline HfO₂ with an oxide layer of 50% Nb and 50% P", "family": "dipole layers between amorphous silica and largely crystalline hafnia", "design": {"dopant": "P", "codopant": "Nb", "share": 50}, "added_cations_1e14_per_cm2": {"Nb": 3.63, "P": 3.63}, "method": "Learned potentials made this structure. NEP89 quenched the two films, and PET-MAD relaxed them, and then, with every mass set to 25 u, melted the middle of the stack at 5000 K, held it at 3200 K for 4.5 ps, cooled it to 1400 K in 9 ps and then to 100 K, and relaxed it. r²SCAN at 500 eV (PAW, Γ point, dipole correction) then relaxed it for up to 12 steps, towards 0.12 eV/Å. Atoms tagged 0 stayed where the potentials put them, and those tagged 2 moved as one body. The undoped stacks' and crystalline oxides' values were calculated beforehand in the DFT code, with the same PAW files. A threshold shift is the vacuum step of a blank, which is the same stack with a layer of HfO₂, less this stack's. In trials with P alone, no chain of bonds joined the silica to the hafnia in 3 of 16 cells. The shift of such a cell is that of two separate faces with the oxide between them, and not of a bonded gate stack.", "check_against_measurements": "This method missed its check: for six elements, differences between mean shifts were 0.32 V off, where 0.25 was allowed and predicting no change gives 0.44. That supports a large change's direction, and not its size. The other quantities are unchecked. No measured shift was compared for Nb. No measured shift was compared for P.", "limits": "There is no silicon channel, gate metal or fixed charge, and the layer was put at the interface by hand. The potentials have no explicit long-range electrostatics. PET-MAD's energies favour large dipoles more than r²SCAN's do, so it probably exaggerates differences between layers. The slab's free faces can set its gap. The melt's height is fixed by an assumed volume for each oxide, which the added thickness mostly repeats.", "note": "This is one small glass. Its step scatters from glass to glass by 0.6 to 1.2 V, depending on the layer, so only the mean of many is a prediction. A state's shares are as the DFT code divides it among the atoms, and another division would give other shares.", "zero_of_the_shifts": "The blank only adds HfO₂ to HfO₂, which should shift nothing, yet its vacuum step lies 0.26 ± 0.05 V from that of the stack with no layer, for an unknown cause. So the zero of these shifts is unsure by about that much, and those from the blank were mostly more negative than the measured ones.", "threshold_shift_of_all_cells_V": {"mean": -0.368, "standard_error": 0.099, "cells": 125, "mean_from_the_stack_with_no_layer": -0.098}, "r2SCAN": {"vacuum_step_hafnia_less_silica_eV": -1.057, "slab_gap_eV": 2.9, "highest_filled_state_shares": {"Si": 0.0, "O": 0.94, "Hf": 0.02, "Nb": 0.0, "P": 0.04}, "lowest_empty_state_shares": {"Si": 0.0, "O": 0.32, "Hf": 0.05, "Nb": 0.62, "P": 0.01}, "threshold_shift_V": -0.784, "largest_force_left_eV_per_angstrom": 0.095, "dopants": {"Nb": {"effective_coordination_number": 5.19, "oxygen_bond_angstrom": 1.947, "share_of_its_oxygens_on_Si": 0.1, "share_of_its_oxygens_on_Hf": 0.75}, "P": {"effective_coordination_number": 3.85, "oxygen_bond_angstrom": 1.539, "share_of_its_oxygens_on_Si": 0.4, "share_of_its_oxygens_on_Hf": 0.33}}, "Si_O_Si_bridges": 43, "oxygens_on_one_Si": 10, "O_O_bonds": 0}, "structure_from_the_learned_potentials": {"cell_angstrom": [10.5, 10.5, 30.0], "elements": "Si O O O O Si Si O O O Si O Si O O Si Si O Si Si O O O O O O O Si O O Si O O O O O O O Si O Si Si O O Si O Si O O O O Si O O O O Si O O O Si O O Si O O Si O O Si Si Si O O O O Hf O O Hf Hf O O O O O Hf O O O O O Hf O O O Hf O O O O O O Hf O O Hf Hf Hf O O O O O Hf O O Hf Hf Hf O O Hf O O Hf O O O O Hf Hf O O Hf O Hf O Hf Hf O Hf Hf O O O O Nb Nb P O O O O O O P O Nb O O O O P O O Nb O P O O O", "tags": "1111101001001000110101010100110100111100100110101001001000011110010110111121112112111211121211222122111121221212211111122222212121221122221222221111111111111111111111111111", "positions_angstrom": [[9.607, 3.186, 12.494], [6.945, 7.669, 12.271], [2.725, 8.82, 10.905], [8.684, 9.66, 12.582], [5.727, 3.594, 13.962], [1.683, 9.349, 5.89], [9.188, 6.898, 9.579], [3.358, 4.165, 8.486], [4.925, 0.256, 5.647], [8.623, 8.278, 10.222], [9.61, 0.079, 6.074], [5.833, 0.377, 8.114], [3.288, 1.721, 11.514], [0.012, 7.313, 8.766], [5.95, 8.423, 5.318], [5.747, 9.278, 8.384], [8.404, 1.632, 9.95], [9.333, 0.622, 15.219], [7.364, 8.308, 6.162], [6.091, 1.196, 11.883], [2.105, 6.207, 7.733], [0.234, 4.321, 12.332], [8.967, 1.576, 5.896], [10.372, 2.14, 13.537], [4.511, 8.769, 7.439], [5.631, 8.801, 9.936], [7.072, 8.589, 7.745], [4.584, 9.181, 5.845], [9.277, 0.281, 10.153], [2.007, 0.804, 11.903], [1.116, 0.447, 8.195], [4.538, 0.769, 11.76], [8.209, 4.13, 6.586], [3.106, 8.949, 5.167], [7.53, 8.608, 17.676], [1.778, 6.547, 11.93], [6.987, 1.13, 10.541], [6.194, 9.866, 12.3], [8.014, 2.541, 6.818], [8.266, 6.064, 8.487], [7.358, 8.993, 13.159], [0.682, 6.831, 7.361], [0.907, 7.991, 6.283], [0.317, 9.178, 11.602], [5.694, 8.434, 11.513], [1.533, 2.036, 8.18], [9.317, 9.467, 11.096], [8.243, 2.182, 8.39], [1.441, 4.928, 9.981], [2.145, 10.183, 7.202], [6.48, 2.259, 6.41], [1.624, 9.939, 11.096], [10.131, 0.107, 7.632], [10.202, 5.732, 6.706], [6.921, 1.489, 13.333], [7.892, 6.78, 5.993], [8.597, 5.654, 6.937], [3.987, 2.076, 7.22], [8.492, 9.428, 5.754], [9.722, 6.051, 10.849], [0.686, 5.492, 11.302], [3.545, 6.514, 9.938], [9.136, 2.667, 11.02], [5.31, 1.259, 6.851], [0.48, 10.253, 5.196], [3.353, 2.102, 9.952], [3.064, 2.584, 8.418], [1.32, 10.417, 9.629], [4.418, 7.696, 12.128], [2.675, 5.5, 9.053], [3.086, 7.296, 11.296], [7.721, 7.031, 17.376], [2.254, 0.197, 18.789], [8.646, 0.316, 19.114], [1.929, 9.316, 23.02], [0.148, 0.2, 20.962], [7.179, 9.307, 19.61], [3.544, 0.172, 21.162], [8.927, 9.316, 23.018], [3.656, 9.216, 19.604], [2.199, 6.633, 20.613], [3.679, 8.99, 24.832], [1.63, 8.57, 20.175], [7.001, 7.853, 21.077], [8.947, 4.581, 20.316], [1.925, 1.344, 22.818], [0.206, 4.248, 19.404], [3.849, 5.493, 21.251], [10.5, 5.486, 17.871], [5.428, 4.065, 23.018], [6.879, 5.385, 21.166], [8.929, 4.068, 23.022], [7.153, 4.156, 19.411], [8.679, 2.871, 18.588], [3.678, 1.298, 24.772], [0.177, 6.55, 24.783], [3.68, 10.429, 23.302], [4.544, 8.55, 16.765], [7.178, 6.548, 24.778], [1.929, 4.068, 23.017], [0.287, 5.943, 20.945], [7.225, 0.188, 21.203], [1.173, 2.532, 18.682], [5.364, 1.551, 20.598], [0.181, 3.738, 24.831], [3.916, 7.977, 21.193], [5.428, 7.844, 24.408], [0.177, 10.431, 23.303], [8.71, 1.346, 17.195], [7.177, 3.739, 24.833], [0.193, 2.734, 20.93], [0.177, 8.992, 24.831], [8.926, 1.345, 22.821], [3.531, 2.597, 20.359], [3.77, 3.826, 18.625], [2.161, 4.857, 19.479], [4.712, 5.192, 12.251], [8.887, 1.63, 20.695], [8.723, 6.581, 20.72], [8.927, 7.845, 24.409], [8.929, 6.596, 22.824], [3.68, 6.548, 24.78], [5.428, 2.593, 24.408], [5.426, 1.344, 22.822], [0.178, 1.298, 24.774], [1.838, 1.484, 20.641], [7.176, 8.99, 24.832], [9.147, 8.391, 19.967], [5.426, 6.592, 22.824], [3.287, 2.381, 17.237], [8.928, 2.593, 24.407], [1.927, 7.846, 24.412], [7.872, 6.18, 18.774], [5.588, 2.874, 18.943], [0.178, 5.183, 23.309], [5.429, 9.315, 23.016], [3.679, 5.182, 23.307], [7.179, 1.297, 24.779], [0.127, 9.439, 19.134], [7.179, 5.18, 23.306], [1.927, 6.596, 22.827], [1.928, 2.593, 24.404], [7.179, 10.431, 23.305], [3.678, 3.739, 24.832], [10.457, 2.549, 16.199], [6.926, 0.542, 16.998], [5.279, 5.418, 19.107], [5.903, 9.784, 16.04], [1.699, 1.421, 17.24], [0.045, 6.701, 16.88], [7.533, 2.717, 15.531], [0.961, 6.568, 15.753], [3.168, 7.26, 18.785], [1.434, 0.986, 15.227], [6.347, 6.458, 16.737], [9.007, 6.782, 16.416], [7.123, 2.839, 14.118], [8.213, 3.629, 13.284], [4.593, 6.758, 17.541], [5.464, 7.976, 19.19], [7.137, 2.68, 20.875], [5.799, 2.927, 11.611], [3.774, 5.208, 17.041], [0.006, 1.546, 14.979], [0.024, 0.31, 17.568], [7.09, 8.961, 14.715], [5.369, 6.716, 20.749], [0.253, 7.966, 17.766], [4.911, 3.787, 12.537], [3.517, 2.994, 12.561], [5.376, 10.464, 19.361], [4.867, 0.292, 15.124]]}, "structure_after_r2SCAN": {"cell_angstrom": [10.5, 10.5, 30.0], "elements": "Si O O O O Si Si O O O Si O Si O O Si Si O Si Si O O O O O O O Si O O Si O O O O O O O Si O Si Si O O Si O Si O O O O Si O O O O Si O O O Si O O Si O O Si O O Si Si Si O O O O Hf O O Hf Hf O O O O O Hf O O O O O Hf O O O Hf O O O O O O Hf O O Hf Hf Hf O O O O O Hf O O Hf Hf Hf O O Hf O O Hf O O O O Hf Hf O O Hf O Hf O Hf Hf O Hf Hf O O O O Nb Nb P O O O O O O P O Nb O O O O P O O Nb O P O O O", "tags": "1111101001001000110101010100110100111100100110101001001000011110010110111121112112111211121211222122111121221212211111122222212121221122221222221111111111111111111111111111", "positions_angstrom": [[9.49, 3.211, 12.393], [6.952, 7.6, 12.129], [2.72, 8.762, 10.942], [8.668, 9.602, 12.538], [5.63, 3.601, 13.857], [1.683, 9.349, 5.89], [9.176, 6.919, 9.566], [3.358, 4.165, 8.486], [4.925, 0.256, 5.647], [8.599, 8.329, 10.131], [9.61, 0.079, 6.074], [5.833, 0.377, 8.114], [3.241, 1.635, 11.482], [0.012, 7.313, 8.766], [5.95, 8.423, 5.318], [5.747, 9.278, 8.384], [8.37, 1.635, 9.928], [8.956, 0.523, 14.863], [7.364, 8.308, 6.162], [6.035, 1.114, 11.81], [2.105, 6.207, 7.733], [0.162, 4.304, 12.301], [8.967, 1.576, 5.896], [10.18, 1.984, 13.251], [4.511, 8.769, 7.439], [5.578, 8.76, 9.904], [7.072, 8.589, 7.745], [4.584, 9.181, 5.845], [9.322, 0.347, 10.2], [1.963, 0.736, 11.884], [1.116, 0.447, 8.195], [4.496, 0.67, 11.647], [8.209, 4.13, 6.586], [3.106, 8.949, 5.167], [7.079, 8.374, 17.295], [1.78, 6.492, 11.964], [6.975, 1.064, 10.5], [6.188, 9.807, 12.23], [8.014, 2.541, 6.818], [8.266, 6.064, 8.487], [7.346, 8.895, 13.062], [0.682, 6.831, 7.361], [0.907, 7.991, 6.283], [0.29, 9.102, 11.534], [5.666, 8.377, 11.464], [1.533, 2.036, 8.18], [9.305, 9.469, 11.052], [8.243, 2.182, 8.39], [1.416, 4.944, 9.971], [2.145, 10.183, 7.202], [6.48, 2.259, 6.41], [1.607, 9.869, 11.075], [10.131, 0.107, 7.632], [10.202, 5.732, 6.706], [6.822, 1.47, 13.266], [7.892, 6.78, 5.993], [8.597, 5.654, 6.937], [3.987, 2.076, 7.22], [8.492, 9.428, 5.754], [9.712, 6.107, 10.86], [0.659, 5.492, 11.302], [3.541, 6.505, 9.942], [8.992, 2.785, 10.916], [5.31, 1.259, 6.851], [0.48, 10.253, 5.196], [3.322, 2.093, 9.945], [3.064, 2.584, 8.418], [1.357, 10.352, 9.598], [4.426, 7.636, 12.147], [2.675, 5.5, 9.053], [3.085, 7.239, 11.326], [7.24, 6.8, 16.955], [1.857, -0.056, 18.359], [8.164, 0.07, 18.71], [1.441, 9.083, 22.585], [-0.312, -0.034, 20.515], [6.703, 9.065, 19.222], [3.074, -0.064, 20.729], [8.44, 9.083, 22.583], [3.202, 8.979, 19.171], [1.706, 6.4, 20.188], [3.192, 8.757, 24.398], [1.159, 8.327, 19.721], [6.522, 7.609, 20.672], [8.47, 4.358, 19.906], [1.437, 1.11, 22.383], [-0.28, 3.994, 18.982], [3.372, 5.249, 20.802], [10.009, 5.226, 17.432], [4.94, 3.832, 22.584], [6.391, 5.144, 20.728], [8.441, 3.835, 22.587], [6.691, 3.92, 18.994], [8.311, 2.63, 18.238], [3.19, 1.064, 24.338], [-0.311, 6.316, 24.348], [3.192, 10.196, 22.867], [4.079, 8.388, 16.421], [6.691, 6.315, 24.343], [1.442, 3.835, 22.582], [-0.202, 5.714, 20.521], [6.733, -0.045, 20.779], [0.779, 2.289, 18.324], [4.901, 1.318, 20.172], [-0.307, 3.505, 24.397], [3.434, 7.738, 20.766], [4.94, 7.611, 23.974], [-0.31, 10.198, 22.868], [8.296, 1.131, 16.839], [6.689, 3.505, 24.399], [-0.281, 2.507, 20.529], [-0.31, 8.759, 24.397], [8.438, 1.111, 22.387], [3.076, 2.371, 19.958], [3.299, 3.626, 18.229], [1.669, 4.636, 19.058], [4.57, 5.101, 12.086], [8.433, 1.394, 20.276], [8.245, 6.346, 20.298], [8.44, 7.611, 23.974], [8.442, 6.362, 22.389], [3.192, 6.315, 24.346], [4.94, 2.36, 23.973], [4.938, 1.11, 22.387], [-0.31, 1.065, 24.34], [1.378, 1.257, 20.226], [6.689, 8.756, 24.398], [8.672, 8.152, 19.558], [4.938, 6.358, 22.39], [2.88, 2.157, 16.832], [8.44, 2.36, 23.973], [1.44, 7.612, 23.977], [7.39, 5.939, 18.344], [5.122, 2.653, 18.53], [-0.309, 4.95, 22.874], [4.941, 9.082, 22.581], [3.191, 4.949, 22.872], [6.691, 1.064, 24.344], [-0.354, 9.173, 18.704], [6.691, 4.947, 22.872], [1.439, 6.362, 22.392], [1.441, 2.36, 23.969], [6.692, 10.198, 22.87], [3.19, 3.506, 24.397], [10.232, 2.347, 15.866], [6.486, 0.376, 16.62], [4.798, 5.19, 18.67], [5.538, 9.532, 15.713], [1.332, 1.166, 16.88], [-0.454, 6.434, 16.438], [7.333, 2.692, 15.457], [0.443, 6.299, 15.293], [2.705, 7.009, 18.367], [1.065, 0.635, 14.908], [5.86, 6.267, 16.301], [8.51, 6.522, 15.98], [7.003, 2.827, 14.019], [8.125, 3.623, 13.251], [4.102, 6.54, 17.112], [5.001, 7.73, 18.77], [6.678, 2.442, 20.442], [5.715, 2.856, 11.527], [3.294, 4.979, 16.616], [-0.289, 1.339, 14.67], [-0.405, 0.103, 17.215], [6.95, 8.767, 14.581], [4.881, 6.475, 20.318], [-0.246, 7.704, 17.32], [4.813, 3.717, 12.434], [3.467, 2.879, 12.555], [4.911, 10.229, 18.932], [4.614, -0.047, 14.608]]}, "run_times": ["melt and quench of 2 cells with the learned potential PET-MAD, 64 runs (172 atoms): 2,159 to 6,848 s each on 4 vCPUs (AMD EPYC, Intel Xeon).", "r²SCAN relaxation, 127 runs (172 atoms): 137 to 785 s each on 16 vCPUs (AMD EPYC, Intel Xeon).", "HSE06 single point, 4 runs (172 atoms): 536 to 922 s each on 16 vCPUs (AMD EPYC, Intel Xeon)."]}